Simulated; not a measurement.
{"formula": "MnGa2Se2S2", "space_group": "C2", "property": "electric field gradients and quadrupole couplings", "method": {"name": "r²SCAN", "program": "dft", "known_error": "In our tests on 74 crystals, none a known magnet or with a U, 83 quadrupole couplings lay typically 10% from the measured ones, but small ones can be far off, and in four salts with nearly degenerate d orbitals Fe's Mössbauer splittings were mostly 1.6 to 3 times too large."}, "notes": ["The gradients are for atoms at rest. Vzz is the tensor's principal value of largest size. A coupling is the size of eQVzz/h, for the isotope's tabulated quadrupole moment Q (Stone, IAEA, INDC(NDS)-0833, 2021). A site's number counts its element's sites in the structure's order.", "The gradients are those of the magnetic state, whose order, uneven filling of the orbitals or slight distortion can give a site a gradient or an asymmetry that the structure's symmetry forbids. Where it makes a site's atoms differ, the largest is given. An NQR line leaves out the hyperfine field of that order, which would split it.", "The remaining notes are on the crystal's structure and ground state.", "r²SCAN can choose the wrong magnetic order, or give one to a crystal that really has none."], "caution": "The crystal's structure or ground state is in some doubt; see the notes after the results.", "values": {"sites": {"Mn": {"Vzz_1e21_V_per_m2": -2.39, "asymmetry": 0.48, "isotope": "55Mn", "quadrupole_coupling_size_MHz": 19.1, "highest_NQR_line_MHz": 5.5}, "Ga1": {"Vzz_1e21_V_per_m2": 0.59, "asymmetry": 0.52, "Vzz_axis": "at 61° to its shortest bond (to S)", "isotope": "69Ga", "quadrupole_coupling_size_MHz": 2.43, "highest_NQR_line_MHz": 1.27}, "Ga2": {"Vzz_1e21_V_per_m2": 0.42, "asymmetry": 0.51, "Vzz_axis": "along b", "isotope": "69Ga", "quadrupole_coupling_size_MHz": 1.75, "highest_NQR_line_MHz": 0.911}, "Se": {"Vzz_1e21_V_per_m2": -20.5, "asymmetry": 0.71}, "S": {"Vzz_1e21_V_per_m2": -10.1, "asymmetry": 0.7, "isotope": "33S", "quadrupole_coupling_size_MHz": 17.0, "highest_NQR_line_MHz": 9.16}}}, "structure": {"cell": {"a": 7.829, "b": 10.535, "c": 5.525, "beta": 133.8}, "sites": [["Mn", "2a", 0, 0, 0], ["Ga", "2a", 0, 0.5078, 0], ["Ga", "2b", 0, 0.2632, 0.5], ["Se", "4c", 0.232, 0.6437, 0.4867], ["S", "4c", 0.2311, 0.3793, 0.9875]], "relaxed_in": "r²SCAN", "starting_structure": "a calculated one from the Open Quantum Materials Database"}, "ground_state": {"method": "r²SCAN", "program": "dft", "energy_above_hull_meV_per_atom": 4, "magnetic_order": "antiferromagnetic"}, "notes_on_the_results": {"notes": ["By Löwdin's projections, Ga1's p orbital along the axis of Vzz holds 0.57 electrons, and the two across it 0.56 each on average; Ga2's p orbital along the axis of Vzz holds 0.59 electrons, and the two across it 0.57 each on average. These counts move charge from anions to cations, so they compare only between sites with like neighbours, and to about 0.03 electron. In our tests an imbalance of under 0.2 electron followed the gradient poorly.", "The remaining notes are on the crystal's structure and ground state.", "Without a U, the gap in r²SCAN of a compound with moments on an open d shell can be several times too narrow."]}, "run_times": {"this_property": ["r²SCAN single point with electric field gradients (14 atoms, 128 k-points, spin-polarised): 56 s on 16 vCPUs (AMD EPYC).", "r²SCAN single point (14 atoms, 128 k-points, spin-polarised): 82 s on 16 vCPUs (AMD EPYC).", "Together these used 37 vCPU-minutes."]}}